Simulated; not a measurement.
{"formula": "SrPtGa2Si", "space_group": "Imm2", "property": "orbital make-up of the electronic states", "method": {"name": "r²SCAN, with Löwdin's projections of the states", "program": "our DFT code", "known_error": "In our tests on 61 crystals, our DFT code and VASP agreed within 0.05 eV on a centre and 1 point on a share nine times in ten, but another choice of orbitals often changes a share by 10 to 60% of itself, and typically moves a centre by 0.1 eV, or by 0.3 for an early metal's d and 0.7 for a metal's p."}, "notes": ["Our DFT code projects the states on free atoms' orbitals, made orthogonal by Löwdin's method, and our own script averages over energy, so counts and shares are approximate.", "A shell's centre is the mean energy of the middle 80% of its filled states, over all its element's atoms, and its marks are the means around their 10% and 90% points. Its count includes its share of the bonds, so a formally empty shell has one too.", "Energies are from the Fermi level, and states are counted down to −12 eV, or −17 for Ga 4s, Ga 4p and Si 3p. A shell may have gaps between its marks, so its centre is a mean and needn't be a level. Weight in a distant band can pull a mark far out, and the centre too.", "Densities of states are of both spins, and are converged to about 5%, except beside narrow peaks and in dips. Those at the Fermi level are averaged over about 0.1 eV, so beside a steep edge they take in its tail.", "The rest of the states lies in shells that aren't named, such as most elements' outer s, or in no orbital, as between the atoms. Most metals' empty p shells aren't projected on, so their neighbours' counts and shares take in part of that weight.", "The empty d shell of Sr is projected on for the shares, and not for the counts.", "The d shell of Sr is wide enough to take in part of the neighbours' states, so its weight at the Fermi level can be too high.", "These states are calculated without spin–orbit coupling, which would split Pt 5d."], "structure": {"cell": {"a": 4.245, "b": 4.256, "c": 10.68}, "sites": [["Sr", "2a", 0, 0, 0], ["Pt", "2b", 0, 0.5, 0.259], ["Ga", "2a", 0, 0, 0.6152], ["Ga", "2b", 0, 0.5, 0.7481], ["Si", "2a", 0, 0, 0.376]], "relaxed_in": "r²SCAN", "starting_structure": "a calculated one from the Alexandria database"}, "values": {"filled_shells": {"Pt 5d": {"electrons_per_atom": 9.1, "centre_eV": -3.51, "lower_mark_eV": -5.3, "upper_mark_eV": -1.5}, "Ga 4s": {"electrons_per_atom": 1.1, "centre_eV": -7.0, "lower_mark_eV": -10.2, "upper_mark_eV": -1.9}, "Ga 4p": {"electrons_per_atom": 2.4, "centre_eV": -3.57, "lower_mark_eV": -8.4, "upper_mark_eV": -0.7}, "Si 3p": {"electrons_per_atom": 3.1, "centre_eV": -3.54, "lower_mark_eV": -7.0, "upper_mark_eV": -0.6}}, "states_at_the_fermi_level_per_eV_per_atom": 0.32, "mean_states_per_eV_per_atom_in_ranges_from_the_fermi_level": {"−1.5 to 0 eV": 0.45, "−0.3 to 0 eV": 0.37, "0 to 0.3 eV": 0.3, "0 to 1.5 eV": 0.25}, "shares_at_the_fermi_level_percent": {"Ga 4p": 28, "Sr 4d": 22, "Pt 5d": 17, "Si 3p": 17, "Ga 4s": 6, "the rest": 10}, "states_at_the_fermi_level_per_eV_per_atom_of_its_element": {"Sr 4d": 0.34, "Pt 5d": 0.28, "Ga 4s": 0.044, "Ga 4p": 0.23, "Si 3p": 0.27}}, "ground_state": {"method": "r²SCAN", "program": "our DFT code", "energy_above_hull_meV_per_atom": 78, "magnetic_order": "none"}, "notes_on_the_results": {"notes": ["Within 1.5 eV of the Fermi level the density of states, per eV and atom and averaged over about 0.1 eV, is highest (0.55) at −0.95 eV. Within 1.5 eV of the Fermi level it is lowest (0.20) at +1.35 eV."]}, "run_times": {"this_property": ["Our DFT code, r²SCAN single point with density of states, 2 runs (5 atoms, 9×9×9 k-mesh, 17×17×17 k-mesh for the density of states): 21 to 22 s each on 16 vCPUs (AMD EPYC).", "Of these, the runs added for the analysis of the shells (methods run: r²SCAN) used 5.6 vCPU-minutes.", "Of these, the runs added for the analysis of the Fermi level (methods run: r²SCAN) used 5.9 vCPU-minutes.", "A calculation may also rest on runs that weren't added for it."]}}